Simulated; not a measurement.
{"formula": "Co5ZnAl2B2", "space_group": "P4/mbm", "property": "magnetic moments under pressure", "method": {"name": "r²SCAN, from cells of slightly less and more volume with the shape and atoms relaxed, at 0 K", "program": "dft", "known_error": "In our tests of r²SCAN on three strongly magnetic metals, the net moment's fall with pressure was within 12% of the measured one in two of them, but three times too small in YFe₂, and in 29 crystals whose d ln m/d ln V was 1 or more, another meta-GGA found no magnetic order in half, and typically differed by a factor of two in the rest."}, "notes": ["The remaining notes are on the crystal's structure and ground state.", "r²SCAN puts the magnetic metals Cr, Fe and Co too low in energy beside many of their compounds, so one that has been made can seem unstable, most of all where that element is among its competing phases."], "caution": "Some of these results are doubtful; see the notes after them.", "structure": {"cell": {"a": 8.48, "c": 2.784}, "sites": [["Co", "2c", 0, 0.5, 0.5], ["Co", "8j", 0.0705, 0.2186, 0.5], ["Zn", "2a", 0, 0, 0], ["Al", "4g", 0.1763, 0.6763, 0], ["B", "4g", 0.375, 0.875, 0]], "relaxed_in": "r²SCAN", "starting_structure": "a calculated one from the Alexandria database"}, "values": {"log_moment_slope_with_log_volume": 5.21, "hydrostatic_bulk_modulus_GPa": 212}, "ground_state": {"method": "r²SCAN", "program": "dft", "energy_above_hull_meV_per_atom": 47, "magnetic_order": "antiferromagnetic", "kind_of_order_is_decided_in_this_method": false}, "notes_on_the_results": {"notes": ["With 2% less and more volume (steps of 0.02 in ln V), and the shape and atoms relaxed, in the same magnetic order, the pressure changes by +4.43 and −4.05 GPa, which is a bulk modulus of 212 GPa. Each 1% of volume changes a by 0.34% and c by 0.33%.", "The integral of the spin density's size, which is 0.26 μB per atom, changes by −10.79% when squeezed and by +10.06% when stretched, so d ln m/d ln V is 5.21.", "Its elastic constants didn't settle whether the structure is mechanically stable, and these results are for it with its symmetry kept.", "The remaining notes are on the crystal's structure and ground state.", "The magnetic order is undecided, since the lowest states are too close to rank with confidence. DFT often gives a metal weak moments that the real one lacks, so this one's may not be real."]}, "run_times": {"this_property": ["r²SCAN relaxation in a fixed cell, 7 runs (20 atoms, 450 k-points, spin-polarised): from 47 s (3 steps) to 2.5 min (4 steps) on 16 vCPUs (Intel Xeon), summing to 9.6 min."]}}